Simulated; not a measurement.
{"material": "amorphous SiO₂/largely crystalline HfO₂ with an oxide layer of 50% Ce and 50% Li", "family": "dipole layers between amorphous silica and largely crystalline hafnia", "design": {"dopant": "Li", "codopant": "Ce", "share": 50}, "added_cations_1e14_per_cm2": {"Ce": 3.63, "Li": 3.63}, "method": "Learned potentials made this structure. NEP89 quenched the two films, and PET-MAD relaxed them, and then, with every mass set to 25 u, melted the middle of the stack at 5000 K, held it at 3200 K for 4.5 ps, cooled it to 1400 K in 9 ps and then to 100 K, and relaxed it. r²SCAN at 500 eV (PAW, Γ point, dipole correction) then relaxed it for up to 12 steps, towards 0.12 eV/Å. Atoms tagged 0 stayed where the potentials put them, and those tagged 2 moved as one body. The undoped stacks' and crystalline oxides' values were calculated beforehand in the DFT code, with the same PAW files. A threshold shift is the vacuum step of a blank, which is the same stack with a layer of HfO₂, less this stack's.", "check_against_measurements": "This method missed its check: for six elements, differences between mean shifts were 0.32 V off, where 0.25 was allowed and predicting no change gives 0.44. That supports a large change's direction, and not its size. The other quantities are unchecked. No measured shift was compared for Ce. No measured shift was compared for Li.", "limits": "There is no silicon channel, gate metal or fixed charge, and the layer was put at the interface by hand. The potentials have no explicit long-range electrostatics. PET-MAD's energies favour large dipoles more than r²SCAN's do, so it probably exaggerates differences between layers. The slab's free faces can set its gap. The melt's height is fixed by an assumed volume for each oxide, which the added thickness mostly repeats.", "note": "This is one small glass. Its step scatters from glass to glass by 0.6 to 1.2 V, depending on the layer, so only the mean of many is a prediction. A state's shares are as the DFT code divides it among the atoms, and another division would give other shares.", "zero_of_the_shifts": "The blank only adds HfO₂ to HfO₂, which should shift nothing, yet its vacuum step lies 0.26 ± 0.05 V from that of the stack with no layer, for an unknown cause. So the zero of these shifts is unsure by about that much, and those from the blank were mostly more negative than the measured ones.", "threshold_shift_of_all_cells_V": {"mean": -0.729, "standard_error": 0.064, "cells": 121, "mean_from_the_stack_with_no_layer": -0.467}, "r2SCAN": {"vacuum_step_hafnia_less_silica_eV": -1.261, "slab_gap_eV": 1.581, "highest_filled_state_shares": {"Si": 0.04, "O": 0.93, "Hf": 0.0, "Ce": 0.01, "Li": 0.01}, "lowest_empty_state_shares": {"Si": 0.0, "O": 0.04, "Hf": 0.0, "Ce": 0.96, "Li": 0.0}, "threshold_shift_V": -0.605, "largest_force_left_eV_per_angstrom": 0.202, "dopants": {"Ce": {"effective_coordination_number": 4.1, "oxygen_bond_angstrom": 2.163, "share_of_its_oxygens_on_Si": 0.5, "share_of_its_oxygens_on_Hf": 0.44}, "Li": {"effective_coordination_number": 2.48, "oxygen_bond_angstrom": 1.961, "share_of_its_oxygens_on_Si": 0.7, "share_of_its_oxygens_on_Hf": 0.3}}, "Si_O_Si_bridges": 42, "oxygens_on_one_Si": 12, "O_O_bonds": 0}, "structure_from_the_learned_potentials": {"cell_angstrom": [10.5, 10.5, 28.0], "elements": "Si O O O O Si O Si O O O O O O O O Si O O O O Si Si O Si Si Si Si O O O O O O O O O Si O O O Si Si O O O Si O Si Si Si Si O O Si O O O O O O O Si Si O O Si Si O Si O O O O O O O Hf O O O O O O Hf Hf Hf Hf Hf Hf Hf O O Hf Hf Hf Hf Hf Hf Hf Hf Hf Hf O O O O O Hf O O O Hf O O Hf O O O O O O O O O O O O O Hf O O Hf O O O O O Hf O O O O O Ce O Ce Li Li O O O Ce O Li O O O O O Li Ce", "tags": "000001100110010111111111100010001000000110111110011101001001010011111110221112121112121112222121111112212212211121221112221222122211222211122112111111111111111111", "positions_angstrom": [[9.438, 1.567, 7.176], [3.667, 6.087, 7.336], [10.252, 8.343, 5.556], [7.912, 2.169, 7.329], [0.241, 3.894, 8.457], [2.005, 6.954, 11.295], [1.182, 9.696, 14.173], [0.986, 3.529, 7.084], [6.335, 0.138, 7.091], [0.363, 4.796, 13.338], [7.547, 0.033, 10.506], [3.45, 8.221, 8.859], [4.907, 9.695, 5.199], [1.435, 2.043, 10.377], [9.073, 8.654, 8.055], [5.956, 4.135, 13.407], [6.793, 3.733, 12.082], [6.536, 2.193, 11.588], [1.378, 6.292, 9.858], [2.79, 0.48, 11.993], [2.624, 5.534, 11.937], [6.245, 6.429, 10.521], [8.804, 9.792, 11.255], [8.368, 3.789, 12.601], [0.086, 5.276, 9.463], [6.342, 1.71, 7.446], [2.511, 9.424, 8.269], [1.383, 8.343, 5.759], [0.852, 7.45, 12.282], [2.467, 2.821, 7.206], [5.47, 8.047, 7.139], [5.261, 2.635, 6.63], [2.006, 2.904, 12.702], [9.355, 0.16, 6.396], [1.267, 4.969, 6.41], [10.402, 2.577, 6.32], [9.43, 6.233, 8.796], [3.481, 10.419, 5.611], [10.253, 1.352, 8.57], [1.664, 10.173, 9.398], [5.0, 6.305, 9.437], [2.72, 5.62, 6.089], [3.81, 9.696, 11.829], [9.997, 4.776, 10.883], [5.987, 1.684, 9.052], [8.831, 6.38, 12.899], [2.671, 2.05, 11.446], [7.583, 8.795, 5.81], [6.082, 9.27, 6.275], [6.198, 0.98, 10.517], [9.487, 5.002, 12.425], [8.779, 7.626, 9.245], [2.229, 6.995, 5.325], [10.105, 0.29, 11.059], [9.071, 9.065, 6.467], [2.196, 9.582, 5.04], [8.448, 9.365, 12.765], [1.453, 8.596, 7.365], [3.56, 4.339, 5.423], [7.254, 7.216, 9.541], [3.37, 10.364, 7.251], [9.303, 8.423, 10.521], [4.518, 7.212, 8.148], [3.714, 2.834, 6.11], [3.822, 3.499, 17.276], [2.871, 4.702, 14.376], [7.927, 0.276, 15.569], [1.954, 4.493, 13.061], [6.507, 4.837, 10.88], [0.57, 0.81, 9.852], [5.017, 10.374, 10.899], [3.457, 1.497, 5.18], [0.32, 9.791, 20.933], [3.824, 2.017, 21.141], [1.993, 1.915, 15.467], [1.818, 7.382, 15.352], [2.044, 0.63, 18.971], [7.323, 0.545, 22.522], [5.528, 3.422, 19.241], [7.319, 9.79, 20.935], [3.871, 0.951, 17.271], [5.564, 8.622, 19.246], [2.106, 3.397, 19.279], [5.571, 6.951, 22.953], [7.308, 4.787, 18.809], [3.822, 0.543, 22.52], [9.107, 2.115, 17.618], [7.312, 9.97, 18.844], [2.216, 7.479, 17.249], [2.071, 8.382, 21.417], [9.072, 3.135, 21.437], [9.07, 4.509, 22.906], [2.072, 1.695, 22.957], [8.909, 7.429, 17.431], [5.572, 8.381, 21.417], [0.34, 9.916, 18.788], [2.093, 2.058, 17.482], [5.533, 2.161, 17.562], [5.584, 7.354, 17.479], [3.786, 4.827, 18.789], [3.837, 10.025, 18.797], [7.32, 5.801, 22.532], [3.821, 5.802, 22.531], [5.648, 0.66, 19.017], [9.07, 6.95, 22.952], [5.57, 9.756, 22.884], [8.734, 1.744, 15.348], [2.069, 4.509, 22.906], [5.572, 3.133, 21.438], [3.873, 8.689, 17.228], [5.698, 7.14, 15.225], [4.412, 9.347, 13.307], [0.321, 5.801, 22.53], [7.222, 6.104, 17.27], [3.819, 4.541, 20.952], [0.322, 0.545, 22.52], [0.326, 8.366, 17.464], [9.069, 0.653, 19.008], [9.245, 5.876, 18.728], [0.32, 4.543, 20.951], [5.571, 4.51, 22.906], [7.322, 4.543, 20.951], [2.148, 8.637, 19.241], [0.322, 2.02, 21.142], [9.074, 9.754, 22.885], [2.07, 6.951, 22.951], [6.617, 10.416, 14.713], [3.821, 7.265, 21.136], [0.32, 7.264, 21.134], [9.072, 8.38, 21.418], [0.273, 3.365, 17.335], [9.082, 3.378, 19.326], [2.073, 3.134, 21.437], [9.072, 1.693, 22.959], [7.321, 7.264, 21.134], [7.323, 2.019, 21.143], [9.474, 6.729, 15.701], [5.579, 2.638, 15.553], [0.332, 4.626, 18.883], [5.574, 1.694, 22.96], [2.072, 9.756, 22.886], [1.889, 5.87, 18.517], [9.012, 8.638, 19.276], [3.816, 9.79, 20.932], [0.444, 0.927, 14.658], [3.95, 2.756, 10.899], [6.478, 8.321, 13.67], [2.847, 8.688, 14.384], [7.358, 3.012, 14.705], [3.067, 8.258, 11.35], [7.365, 0.74, 17.098], [5.97, 7.25, 11.866], [10.337, 7.737, 14.134], [0.305, 0.814, 17.156], [4.21, 4.427, 10.347], [9.123, 9.701, 15.46], [7.251, 8.645, 17.289], [3.95, 6.089, 17.065], [7.391, 3.315, 17.433], [5.513, 5.933, 19.047], [5.024, 0.907, 14.651], [4.743, 4.655, 15.2]]}, "structure_after_r2SCAN": {"cell_angstrom": [10.5, 10.5, 28.0], "elements": "Si O O O O Si O Si O O O O O O O O Si O O O O Si Si O Si Si Si Si O O O O O O O O O Si O O O Si Si O O O Si O Si Si Si Si O O Si O O O O O O O Si Si O O Si Si O Si O O O O O O O Hf O O O O O O Hf Hf Hf Hf Hf Hf Hf O O Hf Hf Hf Hf Hf Hf Hf Hf Hf Hf O O O O O Hf O O O Hf O O Hf O O O O O O O O O O O O O Hf O O Hf O O O O O Hf O O O O O Ce O Ce Li Li O O O Ce O Li O O O O O Li Ce", "tags": "000001100110010111111111100010001000000110111110011101001001010011111110221112121112121112222121111112212212211121221112221222122211222211122112111111111111111111", "positions_angstrom": [[9.438, 1.567, 7.176], [3.667, 6.087, 7.336], [10.252, 8.343, 5.556], [7.912, 2.169, 7.329], [0.241, 3.894, 8.457], [2.021, 6.915, 11.26], [1.532, 9.483, 14.122], [0.986, 3.529, 7.084], [6.335, 0.138, 7.091], [0.385, 4.767, 13.284], [7.59, 0.015, 10.307], [3.45, 8.221, 8.859], [4.907, 9.695, 5.199], [1.532, 2.014, 10.284], [9.073, 8.654, 8.055], [5.804, 4.163, 13.049], [6.849, 3.687, 11.914], [6.638, 2.124, 11.507], [1.421, 6.224, 9.821], [2.828, 0.455, 11.996], [2.637, 5.46, 11.899], [6.3, 6.341, 10.408], [8.814, 9.821, 11.149], [8.358, 3.783, 12.632], [0.082, 5.27, 9.453], [6.342, 1.71, 7.446], [2.511, 9.424, 8.269], [1.383, 8.343, 5.759], [0.821, 7.348, 12.194], [2.467, 2.821, 7.206], [5.47, 8.047, 7.139], [5.261, 2.635, 6.63], [1.912, 2.81, 12.617], [9.355, 0.16, 6.396], [1.267, 4.969, 6.41], [10.402, 2.577, 6.32], [9.43, 6.233, 8.796], [3.481, 10.419, 5.611], [10.253, 1.352, 8.57], [1.654, 10.134, 9.407], [4.992, 6.262, 9.414], [2.72, 5.62, 6.089], [3.886, 9.642, 11.827], [9.948, 4.811, 10.878], [5.942, 1.691, 9.028], [8.797, 6.379, 12.97], [2.723, 2.015, 11.389], [7.583, 8.795, 5.81], [6.082, 9.27, 6.275], [6.231, 0.933, 10.436], [9.471, 5.02, 12.432], [8.777, 7.623, 9.221], [2.229, 6.995, 5.325], [10.133, 0.318, 11.04], [9.071, 9.065, 6.467], [2.196, 9.582, 5.04], [8.386, 9.47, 12.638], [1.453, 8.596, 7.365], [3.56, 4.339, 5.423], [7.239, 7.228, 9.446], [3.37, 10.364, 7.251], [9.307, 8.411, 10.501], [4.518, 7.212, 8.148], [3.714, 2.834, 6.11], [4.192, 3.085, 17.004], [2.894, 4.451, 14.322], [8.256, -0.191, 15.293], [1.965, 4.41, 13.014], [6.743, 4.775, 10.677], [0.597, 0.808, 9.817], [5.031, 10.361, 10.836], [3.457, 1.497, 5.18], [0.697, 9.346, 20.634], [4.201, 1.572, 20.842], [2.491, 1.629, 15.171], [2.279, 7.111, 15.124], [2.433, 0.202, 18.684], [7.7, 0.1, 22.222], [5.92, 2.972, 18.921], [7.696, 9.345, 20.635], [4.25, 0.541, 16.96], [5.914, 8.209, 18.977], [2.464, 2.951, 18.976], [5.948, 6.506, 22.653], [7.678, 4.325, 18.507], [4.199, 0.098, 22.221], [9.512, 1.666, 17.321], [7.686, 9.55, 18.564], [2.586, 7.075, 17.062], [2.448, 7.937, 21.118], [9.449, 2.69, 21.138], [9.447, 4.064, 22.607], [2.45, 1.25, 22.658], [9.255, 6.967, 17.232], [5.949, 7.936, 21.118], [0.717, 9.519, 18.485], [2.465, 1.641, 17.217], [5.912, 1.756, 17.223], [5.944, 6.927, 17.225], [4.144, 4.398, 18.528], [4.236, 9.62, 18.504], [7.698, 5.356, 22.232], [4.198, 5.357, 22.232], [6.033, 0.252, 18.69], [9.448, 6.505, 22.653], [5.947, 9.311, 22.585], [9.137, 1.206, 14.998], [2.446, 4.064, 22.607], [5.95, 2.688, 21.139], [4.238, 8.282, 16.958], [5.993, 6.746, 15.057], [4.563, 9.338, 13.253], [0.698, 5.356, 22.231], [7.594, 5.67, 17.004], [4.196, 4.096, 20.653], [0.699, 0.1, 22.221], [0.685, 8.005, 17.134], [9.471, 0.219, 18.723], [9.588, 5.432, 18.529], [0.697, 4.098, 20.652], [5.948, 4.064, 22.606], [7.699, 4.098, 20.652], [2.515, 8.205, 18.938], [0.699, 1.574, 20.842], [9.451, 9.309, 22.586], [2.447, 6.506, 22.651], [6.817, 10.003, 14.654], [4.199, 6.82, 20.836], [0.697, 6.819, 20.834], [9.449, 7.935, 21.118], [0.652, 2.956, 17.01], [9.462, 2.915, 19.014], [2.45, 2.688, 21.138], [9.449, 1.248, 22.66], [7.698, 6.819, 20.835], [7.7, 1.574, 20.844], [10.05, 6.126, 15.659], [5.941, 2.372, 15.218], [0.686, 4.192, 18.586], [5.951, 1.249, 22.66], [2.45, 9.311, 22.586], [2.233, 5.443, 18.286], [9.408, 8.207, 18.988], [4.194, 9.345, 20.633], [0.96, 0.836, 14.184], [3.986, 2.805, 10.951], [6.891, 7.973, 13.56], [3.284, 8.556, 14.416], [7.814, 2.641, 14.613], [3.096, 8.215, 11.354], [7.803, 0.326, 16.839], [6.048, 7.1, 11.786], [10.776, 7.513, 14.277], [0.706, 0.419, 16.834], [3.934, 4.551, 10.48], [9.23, 9.018, 15.199], [7.592, 8.197, 17.071], [4.263, 5.681, 16.843], [7.796, 2.891, 17.08], [5.882, 5.48, 18.766], [5.233, 0.412, 14.341], [4.893, 4.309, 14.952]]}, "run_times": ["melt and quench of 2 cells with the learned potential PET-MAD, 64 runs (162 atoms): 2,129 to 5,358 s each on 4 vCPUs (AMD EPYC, Intel Xeon).", "r²SCAN relaxation, 128 runs (162 atoms): 332 to 5,263 s each on 16 vCPUs (AMD EPYC, Intel Xeon).", "HSE06 single point, 4 runs (162 atoms): 456 to 1,578 s each on 16 vCPUs (AMD EPYC, Intel Xeon)."]}